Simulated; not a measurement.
{"formula": "MgAg2Zn", "space_group": "Imm2", "property": "orbital make-up of the electronic states", "method": {"name": "r²SCAN, with Löwdin's projections of the states", "program": "our DFT code", "known_error": "In our tests on 61 crystals, our DFT code and VASP agreed within 0.05 eV on a centre and 1 point on a share nine times in ten, but another choice of orbitals often changes a share by 10 to 60% of itself, and typically moves a centre by 0.1 eV, or by 0.3 for an early metal's d and 0.7 for a metal's p."}, "notes": ["Our DFT code projects the states on free atoms' orbitals, made orthogonal by Löwdin's method, and our own script averages over energy, so counts and shares are approximate.", "A shell's centre is the mean energy of the middle 80% of its filled states, over all its element's atoms, and its marks are the means around their 10% and 90% points. Its count includes its share of the bonds, so a formally empty shell has one too.", "In our tests against measurement (in arXiv:1505.05245 and arXiv:2007.11150), r²SCAN put the d states of Zn and Cd 1.6 to 3.2 eV too high.", "Energies are from the Fermi level, and states are counted down to −12 eV, or −17 for Zn 3d. A shell may have gaps between its marks, so its centre is a mean and needn't be a level. Weight in a distant band can pull a mark far out, and the centre too.", "Densities of states are of both spins, and are converged to about 5%, except beside narrow peaks and in dips. Those at the Fermi level are averaged over about 0.1 eV, so beside a steep edge they take in its tail."], "caution": "Some of these results are doubtful; see the notes after them.", "values": {"filled_shells": {"Ag 4d": {"electrons_per_atom": 9.9, "centre_eV": -5.34, "lower_mark_eV": -6.4, "upper_mark_eV": -4.3}, "Zn 3d": {"electrons_per_atom": 10.0, "centre_eV": -7.68, "lower_mark_eV": -7.8, "upper_mark_eV": -7.2}}, "states_at_the_fermi_level_per_eV_per_atom": 0.21, "mean_states_per_eV_per_atom_in_ranges_from_the_fermi_level": {"−1.5 to 0 eV": 0.28, "−0.3 to 0 eV": 0.25, "0 to 0.3 eV": 0.19, "0 to 1.5 eV": 0.24}, "shares_at_the_fermi_level_percent": {"Ag 4d": 6, "the rest": 94}, "states_at_the_fermi_level_per_eV_per_atom_of_its_element": {"Ag 4d": 0.024, "Zn 3d": 0.004}}, "structure": {"cell": {"a": 3.901, "b": 3.982, "c": 8.565}, "sites": [["Mg", "2a", 0, 0, 0], ["Ag", "2a", 0, 0, 0.498], ["Ag", "2b", 0, 0.5, 0.2489], ["Zn", "2b", 0, 0.5, 0.7507]], "relaxed_in": "r²SCAN", "starting_structure": "a calculated one from the Alexandria database"}, "ground_state": {"method": "r²SCAN", "program": "our DFT code", "energy_above_hull_meV_per_atom": 15, "magnetic_order": "none"}, "notes_on_the_results": {"notes": ["Within 1.5 eV of the Fermi level the density of states, per eV and atom and averaged over about 0.1 eV, is highest (0.33) at the upper end of that range. Within 1.5 eV of the Fermi level it is lowest (0.17) at +0.45 eV.", "The rest of the states lies in shells that aren't named, such as most elements' outer s, or in no orbital, as between the atoms. At the Fermi level it is so large that the named shells are a poor description. Most metals' empty p shells aren't projected on, so their neighbours' counts and shares take in part of that weight.", "The remaining notes are on the crystal's structure and ground state.", "The crystal's structure is within 0.1 Å of space group I-4m2.", "The crystal's relaxation began in space group Cm with 4 atoms in the primitive cell, and ended within 0.03 Å of the higher symmetry of space group Imm2.", "Another structure of this formula, a measured one (COD 1509668) in space group Fm-3m, lies 11 meV per atom below the crystal."]}, "run_times": {"this_property": ["Our DFT code, r²SCAN single point with density of states (4 atoms, 10×10×10 k-mesh, 19×19×19 k-mesh for the density of states): 26 s on 16 vCPUs (Intel Xeon)."]}}